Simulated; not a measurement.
{"formula": "CrPd5Cu4", "space_group": "P4/mmm", "property": "altermagnetism and spin splitting", "method": {"name": "r²SCAN", "program": "dft", "known_error": "Its classing of a given order agreed with a second analysis for all 137 antiferromagnets in our tests, so it is as sure as the calculated order and structure."}, "notes": ["In the calculated order, spins are opposed in all of the Cr–Cr pairs at 2.98 Å and in none at 4.22 Å. The real crystal's pattern can be another.", "The remaining notes are on the crystal's structure and ground state.", "r²SCAN puts the magnetic metals Cr, Fe and Co too low in energy beside many of their compounds, so one that has been made can seem unstable, most of all where that element is among its competing phases.", "r²SCAN can give a metal moments that are too large, or that the real one lacks, and can choose the wrong order."], "caution": "The crystal's structure or ground state is in some doubt; see the notes after the results.", "structure": {"cell": {"a": 2.983, "c": 15.196}, "sites": [["Cr", "1a", 0, 0, 0], ["Pd", "1d", 0.5, 0.5, 0.5], ["Pd", "2h", 0.5, 0.5, 0.1076], ["Pd", "2h", 0.5, 0.5, 0.3042], ["Cu", "2g", 0, 0, 0.2076], ["Cu", "2g", 0, 0, 0.4023]], "relaxed_in": "r²SCAN", "starting_structure": "a calculated one from the Alexandria database"}, "values": {"is_altermagnet": false, "largest_spin_moment_within_a_sphere_μB": 3.32}, "ground_state": {"method": "r²SCAN", "program": "dft", "energy_above_hull_meV_per_atom": 1, "magnetic_order": "antiferromagnetic"}, "notes_on_the_results": {"notes": ["It isn't an altermagnet, since a translation takes one spin's atoms to the other's, which makes the two spins' bands the same at every k-point. None of the orders that were searched is one.", "The remaining notes are on the crystal's structure and ground state.", "The crystal's relaxation moved far from the starting structure."]}}